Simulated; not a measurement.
{"formula": "Ag2WO4", "space_group": "Pnnm", "property": "the optical frequencies, with the atoms that move in each", "method": {"name": "lattice dynamics at Γ, starting from the crystal as relaxed in SCAN", "program": "VASP 6.6.1", "run_in": "SCAN", "as_run": ["VASP calculated the vibrations at Γ from displacements in SCAN, for the relaxed crystal."], "in_general": "The harmonic frequencies at the zone centre of the primitive cell are calculated in the ground state's own method and magnetic order, for a metal or an insulator. They leave out the longitudinal shift, anharmonicity and the rest of the zone, so they can't show that a crystal is stable. Against 15 or more crystals' measurements, r²SCAN's and HSE06's highest frequency was typically 2 or 3% off, more if soft. Our DFT code gives the force constants, or VASP the forces on displaced atoms, from which our own scripts take them. The scripts impose the crystal's symmetry and the acoustic sum rule, and find the modes."}, "notes": ["VASP calculated the vibrations at Γ from displacements in SCAN, for the relaxed crystal."], "caution": "Some of these results are doubtful; see the notes after them.", "values": {"lowest_optical_vibration_at_Γ_in_cm⁻¹": 17, "highest_vibration_at_Γ_without_the_longitudinal_shift_in_cm⁻¹": 888}, "structure": {"cell": {"a": 5.763, "b": 11.071, "c": 11.805}, "sites": [["Ag", "2a", 0, 0, 0], ["Ag", "2c", 0, 0.5, 0], ["Ag", "4e", 0, 0, 0.3651], ["Ag", "8h", 0.0352, 0.2356, 0.1793], ["W", "4f", 0, 0.5, 0.3477], ["W", "4g", 0.4437, 0.7548, 0], ["O", "4g", 0.1687, 0.6735, 0], ["O", "4g", 0.3584, 0.0928, 0], ["O", "8h", 0.1019, 0.8099, 0.3827], ["O", "8h", 0.1856, 0.5804, 0.2547], ["O", "8h", 0.2128, 0.3757, 0.3855]], "relaxed_in": "SCAN", "starting_structure": "a calculated one from the Materials Project"}, "notes_on_the_results": {"notes": ["Optical vibrations at Γ in cm⁻¹, each with the element that has the largest share of its kinetic energy: 17 (52% Ag), 22 (70% Ag), 26 (55% Ag), 33 (73% Ag), 33 (74% Ag), 36 (90% Ag), 39 (67% Ag), 39 (63% Ag), 40 (61% Ag), 40 (84% Ag), 40 (40% W), 41 (98% Ag), 42 (99% Ag), 46 (90% Ag), 46 (95% Ag), 47 (88% Ag), 48 (99% Ag), 48 (96% Ag), 48 (85% Ag), 49 (98% Ag), 51 (84% Ag), 52 (81% Ag), 52 (76% Ag), 54 (42% Ag), 58 (94% Ag), 59 (99% Ag), 62 (60% Ag), 62 (62% Ag), 63 (37% W), 63 (81% Ag), 64 (55% Ag), 66 (58% Ag), 67 (80% Ag), 69 (88% Ag), 72 (94% Ag), 72 (90% Ag), 75 (58% Ag), 76 (91% Ag), 79 (60% Ag), 81 (79% Ag), 82 (71% Ag), 83 (68% Ag), 84 (56% W), 88 (98% Ag), 90 (46% Ag), 91 (48% Ag), 97 (70% Ag), 99 (92% Ag), 108 (96% Ag), 111 (48% Ag), 111 (57% Ag), 111 (72% W), 116 (59% W), 120 (70% W), 120 (38% W), 121 (66% Ag), 122 (70% Ag), 123 (73% Ag), 124 (58% W), 126 (65% Ag), 127 (40% W), 141 (57% Ag), 144 (65% Ag), 148 (74% O), 156 (89% O), 160 (86% O), 162 (52% Ag), 165 (53% Ag), 174 (82% O), 180 (43% O), 181 (77% W), 182 (40% Ag), 183 (65% O), 184 (74% O), 185 (81% W), 193 (94% O), 199 (58% W), 203 (52% W), 205 (49% W), 207 (75% O), 208 (51% O), 220 (73% O), 224 (98% O), 227 (88% O), 231 (88% O), 235 (96% O), 243 (90% O), 251 (92% O), 252 (86% O), 262 (75% O), 264 (97% O), 266 (77% O), 266 (65% O), 293 (96% O), 294 (97% O), 296 (91% O), 301 (100% O), 302 (99% O), 304 (92% O), 311 (91% O), 312 (97% O), 328 (99% O), 329 (92% O), 330 (84% O), 330 (83% O), 332 (94% O), 334 (90% O), 339 (94% O), 351 (99% O), 351 (92% O), 353 (97% O), 354 (91% O), 358 (95% O), 364 (100% O), 365 (96% O), 381 (90% O), 385 (95% O), 390 (96% O), 391 (90% O), 393 (98% O), 397 (96% O), 399 (97% O), 400 (97% O), 414 (91% O), 418 (91% O), 443 (95% O), 448 (95% O), 481 (99% O), 481 (99% O), 489 (100% O), 492 (100% O), 499 (99% O), 501 (99% O), 564 (94% O), 575 (94% O), 584 (96% O), 587 (94% O), 593 (93% O), 606 (97% O), 633 (96% O), 642 (95% O), 668 (95% O), 669 (94% O), 674 (95% O), 682 (93% O), 702 (93% O), 708 (92% O), 709 (92% O), 719 (91% O), 724 (92% O), 725 (94% O), 727 (90% O), 750 (90% O), 789 (91% O), 793 (90% O), 811 (91% O), 815 (90% O), 833 (98% O), 834 (99% O), 837 (98% O), 840 (98% O), 870 (97% O), 873 (97% O), 884 (96% O), 888 (96% O). In a polar crystal these are the transverse frequencies.", "The lowest frequency is too near zero to tell whether the crystal would distort, since for such a vibration a real one under 20 cm⁻¹ can't be told from an imaginary one.", "Each element's frequency in cm⁻¹, if one of its atoms moved in every primitive cell, all in step, with the other atoms held, as a root mean square over sites and directions: Ag 97, W 254 and O 488. The root mean square of all the frequencies at Γ, with the three acoustic ones as zero, is 384 cm⁻¹."], "on_the_method": {"caveats": ["The lowest frequency is too near zero to tell whether the crystal would distort, since for such a vibration a real one under 20 cm⁻¹ can't be told from an imaginary one."]}}, "run_times": {"this_calculation": ["VASP, SCAN forces in one displaced cell for Γ phonons, 90 runs (56 atoms, 24 k-points): 32 min to 1.7 h each on 16 vCPUs, summing to 77 h."]}}